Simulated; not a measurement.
{"formula": "Na3Co(NO2)6", "space_group": "R-3", "property": "effective masses", "method": {"name": "r²SCAN+U without spin–orbit coupling or phonons, as the bare bands' conductivity masses, averaged over each edge's carriers at 300 K", "program": "The DFT code and BoltzTraP2 26.3.1", "known_error": "We have no test on bands as narrow as its electrons', whose masses depend strongly on the functional and the U, and whose real carriers often hop as small polarons."}, "notes": ["A carrier's mass is the harmonic mean over directions.", "The distance to the next band is the least at one k-point, among the states within 0.1 eV of the edge.", "Coordinates of k are in the reciprocal axes of the conventional cell.", "The remaining notes are on the crystal's structure and ground state.", "In a compound of low-spin Fe, Co or Ni without moments, the gap in r²SCAN+U can be too wide as well as too narrow."], "values": {"electron_mass_mₑ": 4.3, "electron_masses_by_direction_mₑ": {"in the ab plane": 5.9, "along c": 2.8}, "electron_density_of_states_mass_mₑ": 11, "effective_density_of_conduction_states_at_300_K_per_cm3": 9.4e+20, "conduction_bottom_at": "zone-boundary point k = (0, 0, 1.5)", "distance_to_the_next_conduction_band_eV": 0.0, "hole_mass_mₑ": 2.7, "hole_masses_by_direction_mₑ": {"in the ab plane": 3.0, "along c": 2.2}, "hole_density_of_states_mass_mₑ": 9.5, "effective_density_of_valence_states_at_300_K_per_cm3": 7.4e+20, "valence_top_at": "zone-boundary point k = (0, 0, 1.5)", "distance_to_the_next_valence_band_eV": 0.0}, "structure": {"cell": {"a": 7.812, "c": 14.705}, "sites": [["Na", "3a", 0, 0, 0], ["Na", "6c", 0, 0, 0.2345], ["Co", "3b", 0, 0, 0.5], ["N", "18f", 0.0888, 0.539, 0.2399], ["O", "18f", 0.0717, 0.5348, 0.8002], ["O", "18f", 0.0893, 0.5285, 0.3231]], "relaxed_in": "r²SCAN+U (U = 2.3 eV on Co)", "starting_structure": "a measured one from the Crystallography Open Database"}, "ground_state": {"method": "r²SCAN+U", "program": "dft", "energy_above_hull_meV_per_atom": 123, "magnetic_order": "none"}, "notes_on_the_results": {"notes": ["Two bands meet at the conduction bottom, to within 5 meV.", "Two bands meet at the valence top, to within 5 meV."]}, "run_times": {"this_property": ["r²SCAN+U single point with band energies, 6 runs (22 atoms, 162 k-points): from 8 s (bands at 2 k-points) to 28 s (bands at 270 k-points) on 16 vCPUs (AMD EPYC), summing to 1.9 min.", "BoltzTraP2, band interpolation and Boltzmann transport (22 atoms, 9 bands, 475 irreducible k-points): 10 s on 4 vCPUs (AMD EPYC).", "Together these used 31 vCPU-minutes."]}}